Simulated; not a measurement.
{"formula": "PrRh3B", "space_group": "Pm-3m", "property": "surface energy and work function", "of": {"face": "(1 1 1)", "terminations": ["B, with PrRh3 at 1.23 Å beneath it as cut", "PrRh3, with B at 1.23 Å beneath it as cut"]}, "method": {"name": "r²SCAN on a slab", "program": "our DFT code", "known_error": "In our r²SCAN tests on four faces of Fe and Ni, work functions were 0.25 to 1.0 eV too low, and Fe's mean surface energy matched measurement; other magnets' are untested."}, "notes": ["The slab was started in the crystal's magnetic order, and no other was tried at the face.", "The surface stress is rough: in our test on one face of a metal, it went from 0.8 to 1.9 N/m with the mesh and the thickness.", "The cut breaks 19.2 Pr–Rh (3.00 Å), 19.2 Rh–Rh (3.00 Å) and 9.6 Rh–B (2.12 Å) bonds per nm², for the two new faces together.", "The slab's two sides differ, so its energy and stress are their means, and any pair of numbers is in the order of the terminations.", "The slab is bare and stoichiometric. A learned potential (PET-OMat) chose its cut and starting positions, from which r²SCAN relaxed it, with its middle held. A reconstruction may have been missed, and no other thickness was tried.", "The remaining notes are on the crystal's structure and ground state.", "Pr is calculated as trivalent, with its 4f electrons held in the core, so their moment and levels are left out. Its PAW file is pslibrary's, regenerated with an added f projector that was set by agreement with VASP."], "caution": "The crystal's structure or ground state is in some doubt; see the notes after the results.", "structure": {"cell": {"a": 4.246}, "sites": [["Pr", "1a", 0, 0, 0], ["Rh", "3c", 0, 0.5, 0.5], ["B", "1b", 0.5, 0.5, 0.5]], "relaxed_in": "r²SCAN", "starting_structure": "a measured one from the Crystallography Open Database", "slab": {"atoms": 25, "thickness_A": 12.3, "surface_cell": {"a": 6.01, "b": 6.01, "gamma": 60.0}}}, "values": {"mean_surface_energy_J_per_m2": 1.99, "work_function_eV": [4.4, 3.89], "mean_tensile_surface_stress_averaged_over_directions_N_per_m": 1.9, "outer_atoms_move_out_from_slab_middle_A": [{"B": -0.25}, {"Pr": 0.12, "Rh": -0.15}]}, "ground_state": {"method": "r²SCAN", "program": "our DFT code", "energy_above_hull_meV_per_atom": 0, "magnetic_order_without_4f_moments": "ferromagnetic", "kind_of_order_is_decided_in_this_method": false}, "notes_on_the_results": {"notes": ["Another cut of this face gives 1.99 J/m².", "The remaining notes are on the crystal's structure and ground state.", "The magnetic order is undecided, since the lowest states are too close to rank with confidence. DFT often gives a metal weak moments, outside its 4f shells, that the real one lacks, so this one's may not be real. In the real crystal, ordered 4f spins can induce such weak moments, and set their order."]}, "run_times": {"this_property": ["The learned potential PET-OMat, first guess at the structure, which DFT may not use (5 atoms): 7 s on 4 vCPUs (AMD EPYC).", "The learned potential PET-OMat, screening and relaxations of candidate slabs, 3 runs (at most 96 atoms): from 24 s (1 face) to 92 s (7 faces) on 16 vCPUs, summing to 2.4 min.", "Our DFT code, r²SCAN relaxation in a fixed cell, 3 runs (spin-polarised, cell with vacuum, 5 steps): from 29 s (25 atoms, 36 k-points) to 2.5 min (40 atoms, 30 k-points) on 16 vCPUs (AMD EPYC), summing to 4.7 min.", "Our DFT code, r²SCAN relaxation in a fixed cell (50 atoms, 24 k-points, spin-polarised, cell with vacuum, 5 steps): 8 s on one H100 GPU.", "Our DFT code, r²SCAN single point, 6 runs: from 23 s (10 atoms, 1,386 k-points) to 2.1 min (50 atoms, 54 k-points, spin-polarised, cell with vacuum) on 16 vCPUs, summing to 5.2 min.", "Our DFT code, r²SCAN single point, 2 runs (5 atoms, spin-polarised): 24 s (2,704 k-points) and 32 s (2,187 k-points) on 4 vCPUs (Intel Xeon).", "Our DFT code, r²SCAN relaxation in a fixed cell, 2 runs (spin-polarised, cell with vacuum): 40 s (15 atoms, 81 k-points, 5 steps) and 72 s (20 atoms, 54 k-points, 6 steps) on 16 vCPUs (Intel Xeon).", "Our DFT code, r²SCAN single point, 2 runs (spin-polarised, cell with vacuum): 27 s (15 atoms, 169 k-points) and 65 s (20 atoms, 117 k-points) on 16 vCPUs (Intel Xeon).", "Our DFT code, r²SCAN single point (5 atoms, 2,574 k-points, spin-polarised): 1.9 min on 4 vCPUs (Intel Xeon).", "Together these used 4.4 vCPU-hours and 8 s of an H100.", "These runs were for 5 cuts of its faces together."]}}